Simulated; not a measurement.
{"step": "Rh(Me-amd)(CO)2* → Rh(CO)2* + Me-amd*", "covered_by": "C2H5*, 8 in the cell, or 5.1 a nm²", "abbreviations": {"Me-amd": "N,N'-dimethylacetamidinate, C4H9N2"}, "face": "Rh(111)", "about": "Part of a network of reactions for the thermal atomic layer deposition of Rh on itself. The slab was cut from the crystal at rev-vdW-DF2's lattice (a = 3.811 Å), and is 6.6 Å thick, with its lowest 50% of atoms held. In rev-vdW-DF2's tests of this slab with Cl, CO and an adatom, a finer k-mesh than the energies' moved an energy of adsorption by up to 0.01 eV (0.6%), a wider cell (where the site was the same) by 0.04 eV (2.1%), and more held layers by 0.06 eV (3.0%), where the percentages are of those energies' mean size. The clean slab has no moment in rev-vdW-DF2, but r²SCAN+rVV10 has a magnetic state that is 3 meV an atom lower, which isn't used.", "method": "Plane-wave PAW DFT in our DFT code. rev-vdW-DF2 made the structures and vibrations, from starts that learned potentials proposed, and r²SCAN+rVV10, optB88-vdW and RPBE are single points on those structures. optB88-vdW is close kin to rev-vdW-DF2, so their agreement shows little. RPBE has no dispersion, so it binds large fragments too weakly, to the slab and to each other. A star marks what is adsorbed. Energies are electronic, with no zero-point energy unless they say so. PET-MAD ran with D3 dispersion. The slab is Rh100, with its lowest 50 atoms held, in a cell of 1.57 nm² by 25 Å, with a dipole correction. Its k-mesh is 2×2 shifted for structures and 3×3 for energies, which are extrapolated from a Gaussian smearing of 0.2 eV. Each energy had a search for lower electronic states. rev-vdW-DF2's also tested for a magnet, and the other methods have spin only where it found one. In a bond or a structure the slab's atoms are marked (s) and the layer's (l), and z is from the slab's highest atom under the layer alone. Atoms count as bonded within 1.22 times the sum of their covalent radii plus 0.1 Å, and hollows of different stacking aren't told apart. Wavenumbers are with the slab held still, so by the reduced mass the stretch of a bond to one of its atoms is too low, by up to about half where that atom is much the lighter. The layer is held still too, so the stretch of a heavy atom's bond to one of its light atoms can be several times too low. The layer's copies are spectators, and whatever the equation names is added to them. Every structure has that same count, which stay whole on the slab but are arranged anew, and its energy is taken against the layer alone, as its own search arranged it, which needn't be the lowest way. What is added can squeeze the spectators into the rest of a small cell, which can cost more than on a wide face at this coverage. Only a metal atom that is added, bare or in a complex, may bond to spectators, and not if one of its ligands is their like. Any other bond to one counts as another species, and so as another step. Whether such a layer would form, or last at a process's temperature, isn't tested here. Each reactant and product is at its lowest found, in a cell of its own with the whole layer. But Rh(Me-amd)(CO)2* was sought by landing the free molecule, so a lower form may lie behind a barrier. A path may pass through such a form, and the values still count from the given one.", "the_layer_alone_in_rev-vdW-DF2": {"copies_by_their_bonds": {"C to 1 Rh": 6, "C to 2 Rh; H to 1 Rh": 2}}, "search": "The learned potential PET-MAD began 32 scans, tried tops in 176 further arrangements of the spectators, and refined the lowest. DFT tried 2 of its lowest paths, and a lower one may exist. Moves between sites, of the spectators too, are taken to be faster than the step.", "known_errors": ["Against 15 barriers of small molecules on Ru, Rh, Ir and NiAl, derived from measurements (three are those of functionals that match molecular beams, one of them RPBE), the mean absolute error was 0.41 eV (46% of the mean size) in rev-vdW-DF2, 0.50 (55%) in r²SCAN+rVV10, 0.35 (39%) in optB88-vdW and 0.16 (18%) in RPBE. On average rev-vdW-DF2 put the 7 from the gas 0.56 eV (77%) too low, the 5 splittings on the surface 0.29 eV (31%) too low and the 3 recombinations 0.28 eV (22%) too high. In rev-vdW-DF2, 29 differences between them of over 0.2 eV (0.87 on average) were 58% off, and 86% had the right sign. So rev-vdW-DF2 missed our pass mark (0.2 eV and 25%, with differences under 50% off and 85% right in sign). RPBE met it. Trends between faces are barely tested. No measured case had a halogen, a precursor or a large ligand, or was on Mo or a silicide.", "In all 26 whole reactions that were checked against tabulated enthalpies (of metal halides, carbonyls and RuO₄), all four methods put the way from the gaseous precursor to the film too far uphill, by a mean 1.6 to 1.9 eV a molecule (47% to 57% of the mean size). Their spread doesn't show this error, and how it's shared among the steps is unknown.", "That check is of clean faces. Among spectators only two values were checked, water's binding among O on Ru and CO's barrier to burning among O on Rh (with 0.44 of a layer, against the measured 0.5), and the mean absolute error was 0.18 eV (20% of the mean size) in rev-vdW-DF2, 0.33 (37%) in r²SCAN+rVV10, 0.18 (21%) in optB88-vdW and 0.27 (30%) in RPBE. These are too few for a pass.", "A lower arrangement may exist. A fragment that is no step's reactant has seldom had such a start.", "Of 161 random states and tops on covered faces, a search twice as long from another seed found one lower by over 0.1 eV for 29 (18%), by 1.12 eV at most, and only a higher one for 25. It found one for 1 of the 2 that had none.", "In 14 random cases with no spin in the narrower cells, VASP's r²SCAN+rVV10 gave the saddles' heights over their two ends within 0.008 eV of this program's on average (1.0% of their mean size), and 0.04 eV at worst."], "outcome": "On the lowest proposed path DFT found no saddle, and its products relaxed straight back to the reactants. The path may rise further, so the barrier is a lower bound for it. The top is no stationary point: DFT relaxed it with its reacting coordinates held where PET-MAD's path was highest, and with springs on any other bond within the adsorbate that was about to part.", "top_above_the_reactants_eV": {"covered": {"rev-vdW-DF2": 1.35, "r²SCAN+rVV10": 1.33, "optB88-vdW": 1.41, "RPBE": 2.04, "range": "0.71 eV, 46% of their mean size (0.08 eV without RPBE)"}, "clean": {"r²SCAN+rVV10": 0.3, "optB88-vdW": 0.26, "RPBE": 0.38}}, "top_above_the_free_molecule_eV": {"covered": {"rev-vdW-DF2": -0.25, "r²SCAN+rVV10": -0.9, "optB88-vdW": -0.16, "RPBE": 3.82, "range": "4.72 eV, 368% of their mean size (0.74 eV without RPBE)", "signs": "differ, but only by RPBE's"}, "clean": {"rev-vdW-DF2": -3.29, "r²SCAN+rVV10": -3.93, "optB88-vdW": -3.25, "RPBE": -0.59}}, "rates": {"about": "By transition-state theory, at kT/h over the highest in free energy of the top and the two sides, with no tunnelling, diffusion or count of equivalent paths. Where two fragments meet, a constant is per site, and is to be multiplied by both coverages. The adsorbate's atoms vibrate harmonically on a rigid slab, with imaginary modes and those under 50 cm⁻¹ raised to that, which understates the entropy of what is loosely bound. They leave out the layer's own vibrations and the entropy of its arrangements. The products apart have no energy here, so no rise to them is counted.", "°C": [200, 300, 400], "forward": {"rev-vdW-DF2_zero_point_change_to_the_top_eV": 0.04, "rev-vdW-DF2_prefactor_over_the_top_at_300_°C_per_s": "5.4e+11", "log10_rate_constant_per_s": {"rev-vdW-DF2": [-3.1, -0.5, 1.3], "r²SCAN+rVV10": [-2.8, -0.3, 1.5], "optB88-vdW": [-3.7, -1.0, 0.8], "RPBE": [-10.4, -6.6, -3.9], "range": [7.6, 6.3, 5.4], "range_without_RPBE": [0.9, 0.7, 0.7]}}, "from_the_gas": {"about": "Of an ideal gas that is trapped at every collision, and then either leaves or takes this step, on 15 sites a nm². It assumes a free way to where the path begins, which may be a ready hole in the layer, so the real chance may be orders of magnitude lower.", "collisions_per_site_and_s_at_10_Pa": [5200.0, 4700.0, 4300.0], "log10_chance_per_collision_if_the_way_in_is_free": {"rev-vdW-DF2": [-7.7, -7.9, -8.1], "r²SCAN+rVV10": [-0.8, -2.2, -3.2], "optB88-vdW": [-8.6, -8.7, -8.8], "RPBE": [-51.0, -43.7, -38.6], "range": [50.2, 41.5, 35.4], "range_without_RPBE": [7.8, 6.5, 5.6]}}}, "in_rev-vdW-DF2": {"apart": {"Rh(Me-amd)(CO)2*": "Rh to 3 Rh; C to 3 Rh; C to 1 Rh"}, "along_the_path": {"before": {"eV_against_the_top_on_the_structures_mesh": -0.33, "parting_Rh1–N6_Å": 2.27, "bonded": "Rh to 3 Rh; N to 1 Rh (×2); C to 1 Rh"}, "top": {"eV_against_the_top_on_the_structures_mesh": 0.0, "parting_Rh1–N6_Å": 2.2, "bonded": "Rh to 4 Rh; N to 1 Rh (×2); C to 1 Rh"}}, "at_the_top": {"bonds_to_the_slab_Å": {"Rh1–Rh(s)": [2.54, 2.65, 3.08, 3.12], "N6–Rh(s)": [2.13], "N12–Rh(s)": [2.09], "C19–Rh(s)": [1.97]}, "own_bonds_Å": {"Rh1–N6": 2.2, "C2–N6": 1.47, "N6–C7": 1.38, "C7–C8": 1.51, "C7–N12": 1.32, "N12–C13": 1.46, "Rh1–C17": 1.87, "C17–O18": 1.17, "Rh1–C19": 1.97, "C19–O20": 1.19}, "bader_charge_e": -0.45, "bader_charges_e": {"Rh1": 0.37, "C2": 0.31, "N6": -0.99, "C7": 0.95, "C8": 0.02, "N12": -1.05, "C13": 0.33, "C17": 0.87, "O18": -1.13, "C19": 0.8, "O20": -1.12}, "work_function_eV": {"the_layer_alone": 4.28, "with_it": 4.1}, "wavenumbers_cm-1": "58 62 75 80 109 119 134 149 167 199 211 225 236 254 298 328 338 345 360 385 398 403 451 453 474 489 523 527 603 787 958 994 1014 1074 1078 1091 1117 1126 1294 1349 1376 1386 1412 1420 1424 1432 1447 1456 1478 1740 1911 2925 2937 2960 2989 3008 3009 3025 3045 3088", "to_the_nearest_spectators_Å": ["H4–H(l) 1.95", "H3–H(l) 2.02", "H15–H(l) 2.03"], "structure_Å": "Rh1 0.00 0.00 2.01; C2 1.67 2.40 2.89; H3 2.64 2.82 3.20; H4 1.19 3.11 2.22; H5 1.02 2.26 3.77; N6 1.87 1.15 2.14; C7 2.55 0.13 2.79; C8 2.79 0.23 4.28; H9 3.84 -0.01 4.50; H10 2.58 1.22 4.68; H11 2.17 -0.49 4.84; N12 3.01 -0.90 2.11; C13 3.55 -1.99 2.92; H14 4.56 -1.75 3.28; H15 3.60 -2.89 2.30; H16 2.92 -2.20 3.79; C17 -0.48 -0.75 3.65; O18 -0.85 -1.22 4.65; C19 -1.09 1.64 1.88; O20 -1.51 2.34 2.75; Rh(s) 0.62 -1.01 -0.24; Rh(s) -0.78 1.47 -0.06; Rh(s) 1.97 1.38 0.02; Rh(s) -2.05 -0.89 -0.12; Rh(s) 3.25 -0.98 0.03; H(l) -0.31 4.33 1.98; H(l) 4.56 3.41 3.12; H(l) 5.46 -3.49 1.77"}}, "notes": ["The two faces' tops are bound in unlike ways, so their difference includes a change of path.", "In RPBE the reactant lies above the free molecule at this structure, so barriers and rates from that state mean little there."], "doubts": ["The barrier to getting through the layer from the gas has no estimate here, and may be what limits this step."], "notes_on_the_results": {"doubts": ["Rh(Me-amd)(CO)2* has a ligand that touches its Rh only by another atom than the usual C, which is 2.69 Å away.", "Rh(Me-amd)(CO)2* on the clean face has a ligand that touches its Rh only by another atom than the usual C, which is 2.60 Å away.", "Another path has a saddle in rev-vdW-DF2, at +0.86 eV from this top."]}, "run_times": ["a search for a fragment's layers with the learned potential PET-MAD (212 atoms): 8,177 s on 16 vCPUs (AMD EPYC).", "anneals by molecular dynamics, and relaxations with a learned potential, and not DFT (156 atoms): 129 s on one shared H100.", "relaxations with a learned potential, and not DFT (156 atoms): 2 s on one shared H100.", "rev-vdW-DF2 relaxation of a slab in our DFT code, 4 runs (156 atoms): 274 to 561 s each on 16 vCPUs (AMD EPYC).", "rev-vdW-DF2 single point on a slab in our DFT code, with a search for lower electronic states, 3 runs (156 to 176 atoms): 57 to 4,214 s each on 16 vCPUs (AMD EPYC, Intel Xeon).", "a search for a fragment's poses with the learned potential PET-MAD (120 atoms): 2,304 s on 16 vCPUs (AMD EPYC).", "a search for a step's saddles with the learned potential PET-MAD, 2 runs (120 to 176 atoms): 3,266 to 4,964 s each on 16 vCPUs (Intel Xeon).", "a search for a fragment's poses among spectators with the learned potential PET-MAD (176 atoms): 2,685 s on 16 vCPUs (AMD EPYC).", "rev-vdW-DF2 search for a saddle and its ends in our DFT code, with the learned potential PET-MAD choosing the steps (176 atoms): 4,779 s on 16 vCPUs (Intel Xeon).", "r²SCAN+rVV10 single point on a slab in our DFT code, with a search for lower electronic states, 2 runs (156 to 176 atoms): 515 to 1,426 s each on 16 vCPUs (AMD EPYC, Intel Xeon).", "optB88-vdW single point on a slab in our DFT code, with a search for lower electronic states, 2 runs (156 to 176 atoms): 184 to 185 s each on 16 vCPUs (AMD EPYC, Intel Xeon).", "RPBE single point on a slab in our DFT code, with a search for lower electronic states, 2 runs (156 to 176 atoms): 123 to 142 s each on 16 vCPUs (AMD EPYC).", "rev-vdW-DF2 force constants of an adsorbate by finite differences in our DFT code, 4 runs (176 atoms): 1,103 to 4,199 s each on 16 vCPUs (AMD EPYC, Intel Xeon)."]}